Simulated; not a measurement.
{"formula": "FePuF6", "space_group": "P-1", "property": "relaxed structure and formation energy", "method": {"name": "r²SCAN+U (U = 2.5 eV on Fe)", "program": "dft", "known_error": "On oxides and halides with a U in our tests, it missed measured formation enthalpies by 0.03 eV per atom and volumes by 1% on average."}, "notes": ["A learned potential took the relaxation's first steps, and DFT finished it. No distortion of lower symmetry was looked for, except any that an order of spins or orbitals brings, so the crystal may be unstable against one.", "The values with spin–orbit coupling rest on a further run, with no atom moved and the spins started along c. All the others leave it out. With Pa to Cm we haven't tested the coupling's effect on the formation energy against measurement, and it can differ much between functionals and between programs.", "The hull is built from a list of measured and predicted phases of these elements, in the same method. Most of those were relaxed by a learned potential and then loosely by DFT, which in a few left the potential's cell as it was.", "The energies of the metals with a U, and of O₂, F₂ and Cl₂, each have a shift that is fitted to measured formation enthalpies.", "In our tests on fluorides of Cr and Co, the method favoured the metal's higher valence by about 0.2 eV per metal atom, which bears on the energy above the hull.", "The density takes Pu's mass number as 244.", "A label such as F1 counts that element's sites, in the structure's order.", "The crystal's structure is within 0.1 Å of space group R-3.", "Our list of phases has no other structure of this formula, so none was compared.", "A partly filled 5f shell has several states in r²SCAN, and a calculation can end in one that is up to 0.1 eV per atom above the lowest, with another gap and another ranking of the magnetic orders. An order of the 5f electrons can distort a crystal far more here than it really does: in our tests it strained a cubic one by 3.5%.", "The moments on plutonium are the spins alone, without the orbital moment, which opposes the spin and is usually as large or larger. The real moments on plutonium, and their order, may be quite different, or they may vanish.", "Plutonium has no stable isotope, so this crystal is radioactive.", "Its two gaps alone don't show whether spin–orbit coupling has inverted the bands.", "r²SCAN+U can choose the wrong magnetic order, or give one to a crystal that really has none."], "caution": "Some of these results are doubtful; see the notes after them.", "values": {"formation_energy_eV_per_atom": -3.349, "energy_above_hull_meV_per_atom": 74, "band_gap_eV": 0.0, "states_at_fermi_level_per_eV_per_atom": 0.59, "unenhanced_sommerfeld_coefficient_mJ_per_K2_per_mol_of_atoms": 1.38, "density_g_per_cm3": 5.62, "volume_Å3_per_atom": 15.29, "magnetic_order": "ferrimagnetic", "kind_of_order_is_decided_in_this_method": true, "net_moment_μB_per_formula_unit": 0.0, "formation_energy_with_spin_orbit_eV_per_atom": -3.359, "band_gap_with_spin_orbit_eV": 0.06, "dimensions_of_bonding": 3, "is_polar": false, "nearest_neighbours_Å": {"Fe–F": 1.99, "Pu–F": 2.2}, "neighbours": {"Fe": "6 F (2 at 1.99, 2 at 2.02 and 2 at 2.03 Å) [FeF₆ octahedron]", "Pu": "6 F (4 at 2.20 and 2 at 2.22 Å) [PuF₆ octahedron, angles 86 to 94°]", "F1": "1 Fe at 2.03 Å and 1 Pu at 2.20 Å", "F2": "1 Fe at 2.02 Å and 1 Pu at 2.20 Å", "F3": "1 Fe at 1.99 Å and 1 Pu at 2.22 Å"}, "shortest_distances_of_other_pairs_Å": {"Fe–Pu": 3.95}, "lowest_mixture_of_other_formulas": [{"formula": "FeF3", "space_group": "R-3c", "share_of_atoms": 0.5, "formation_energy_eV_per_atom": -2.638, "structure_is_from": "the Materials Project"}, {"formula": "PuF3", "space_group": "P6_3cm", "share_of_atoms": 0.5, "formation_energy_eV_per_atom": -4.209, "structure_is_by_analogy": true}], "energy_above_that_mixture_meV_per_atom": 74}, "structure": {"cell": {"a": 5.237, "b": 5.24, "c": 5.944, "alpha": 63.92, "beta": 64.47, "gamma": 60.18}, "sites": [["Fe", "1a", 0, 0, 0], ["Pu", "1h", 0.5, 0.5, 0.5], ["F", "2i", 0.1013, 0.3759, 0.7557], ["F", "2i", 0.2439, 0.9041, 0.2331], ["F", "2i", 0.3649, 0.7615, 0.7684]], "relaxed_in": "r²SCAN+U (U = 2.5 eV on Fe)", "before_relaxation": {"source": "a calculated one from the Alexandria database", "space_group": "C2/m", "cell": {"a": 10.09, "b": 6.053, "c": 5.774, "beta": 124.64}, "sites": [["Fe", "2a", 0, 0, 0], ["Pu", "2d", 0, 0.5, 0.5], ["F", "4i", 0.2467, 0, 0.3293], ["F", "8j", 0.0398, 0.2466, 0.7986]]}}, "notes_on_the_results": {"notes": ["The states at the Fermi level are averaged over about 0.1 eV. Its bands overlap so little that this average may be what gives it most of them, so they and the Sommerfeld coefficient are only rough.", "The crystal's relaxation moved far from the starting structure.", "The crystal's relaxation began in space group C2/m with 8 atoms in the primitive cell, and didn't keep that symmetry.", "Through its 6 F, Fe shares corners with 6 Pu. Through its 6 F, Pu shares corners with 6 Fe.", "The formation energy is relative to Fe's fitted energy, distorted δ-Pu (not its usual form, antiferromagnetic in r²SCAN, unlike the real metal) and F₂'s fitted energy.", "Occupations of the d shells' natural orbitals, out of 1 for each spin, with U = 2.5 eV on Fe: Fe, majority 1.00 × 3, 0.99 × 2 and minority 0.68, 0.12, 0.10, 0.04, 0.03.", "The electrons with a U may settle in several states, and this is the lowest that a search found in this cell. The orbitals with a U have less symmetry than the starting structure, and the atoms were free to follow.", "Any gap is under 0.05 eV, as the valence and conduction bands touch or nearly do. They are at most 0.02 eV apart. r²SCAN puts the filled 5f levels of plutonium too high and the empty ones too low, which can close a gap, and then makes its magnetic order unreliable.", "The crystal comes out as a metal with its U, which suits insulators: a U favours moments, and an order of charges or orbitals that would open a gap can be missed."]}, "run_times": {"relaxation_and_ground_state": ["The learned potential PET-OMat, first guess at the structure, which DFT may not use (8 atoms): 8 s on 4 vCPUs (AMD EPYC).", "r²SCAN+U single point, 24 runs (8 atoms, spin-polarised): from 23 s (48 k-points, light settings) to 14 min (100 k-points) on 4 vCPUs, summing to 55 min.", "r²SCAN+U single point, 25 runs (spin-polarised): from 20 s (16 atoms, 72 k-points, light settings) to 27 min (32 atoms, 48 k-points, light settings) on 16 vCPUs, summing to 55 min.", "r²SCAN+U single point, 2 runs (16 atoms, 360 k-points, spin-polarised): 6.2 to 6.3 min each on 32 vCPUs (AMD EPYC).", "r²SCAN+U search for the lowest filling of the orbitals, 4 runs (8 atoms, spin-polarised, light settings): from 74 s (16 k-points) to 5.5 min (3×3×3 k-mesh) on 4 vCPUs (Intel Xeon), summing to 12 min.", "r²SCAN+U relaxation, 13 runs (spin-polarised): from 54 s (8 atoms, 288 k-points, 2 steps) to 51 min (8 atoms, 294 k-points, 22 steps) on 16 vCPUs, summing to 2.5 h.", "r²SCAN+U relaxation (16 atoms, 160 k-points, spin-polarised, 7 steps): 31 min on 32 vCPUs (Intel Xeon).", "r²SCAN+U relaxation, with its SCF unconverged, 3 runs (spin-polarised): from 3.0 min (16 atoms, 160 k-points) to 9.1 min (8 atoms, 294 k-points, 12 steps) on 16 vCPUs, summing to 20 min.", "r²SCAN+U relaxation, unconverged (8 atoms, 7×7×7 k-mesh, spin-polarised, 30 steps): 73 min on 16 vCPUs (Intel Xeon).", "r²SCAN+U single point with band energies, 3 runs (8 atoms, 840 k-points, spin-polarised): from 91 s (bands at 15 k-points) to 2.9 min (bands at 988 k-points) on 16 vCPUs (Intel Xeon), summing to 6.0 min.", "r²SCAN+U single point with density of states (8 atoms, 180 k-points, 1,440-point k-mesh for the density of states, spin-polarised): 55 s on 16 vCPUs (Intel Xeon).", "r²SCAN+U+SOC single point with density of states (8 atoms, 180 k-points, 1,440-point k-mesh for the density of states): 6.1 min on 16 vCPUs (Intel Xeon).", "r²SCAN+U+SOC single point with band energies, 2 runs (8 atoms, 180 k-points): 5.9 min (with a search for the band edges over many further k-points) and 7.5 min (bands at 20 k-points) on 16 vCPUs (Intel Xeon).", "Together these used 114 vCPU-hours."]}}